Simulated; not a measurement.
{"defect": "a vacancy of O", "place": "4.7 Å into the amorphous SiO₂ from interface 2, the N face, (000-1), of Al₀.₂₅Ga₀.₇₅N under SiO₂", "stack": "SiO₂ on the polar faces of Al₀.₂₅Ga₀.₇₅N", "series": ["the O vacancy in a stack of SiO₂ on the polar faces of Al₀.₂₅Ga₀.₇₅N, by its depth at interface 2, the N face, (000-1), of Al₀.₂₅Ga₀.₇₅N under SiO₂"], "model": "The clean cell has 266 atoms and is 11.5 × 11.5 Å in the plane. It repeats 12 Å of Al₀.₂₅Ga₀.₇₅N and 13 Å of amorphous SiO₂, with no vacuum. In the plane the Al₀.₂₅Ga₀.₇₅N has r²SCAN's lattice constant of GaN (a = 3.184 Å). About a quarter of each plane's cations are Al, at random, but its band edges are an ordered alloy's. The film is one small, fully bonded network of about 2.3 g/cm³, which stands in for the glass. Interface 1 has nine Ga–O and three Al–O bonds to the film. Interface 2 has seven N–Si and four N–Ga bonds to the film, with four Ga atoms in the film beside it. Both faces' bonding was chosen by counting electrons, to fill every bond and to offset the crystal's polarisation. The cell has one threefold Al atom and three threefold O atoms. The cell began with the bonds of a model of SiO₂ on the polar faces of GaN. That is one of 48 networks that were annealed by switching bonds under a model of springs, with six H atoms on chosen sorts of site. The learned potential PET-MAD relaxed the lowest, and r²SCAN chose among eight for a low energy, a clean gap, a small field in the channel and a usual density. The cell was aged until 47 anneals and pushes with PET-MAD proposed nothing that r²SCAN put 0.01 eV lower. r²SCAN then relaxed its atoms and its period. A real interface has many local structures, and this is only one.", "method": "Plane-wave PAW DFT in our DFT code, with waves that fade out about a cutoff of 510 eV and end at 561, the one k-point (¼, ¼, ¼) and 0.01 eV of Gaussian smearing. The meta-GGA r²SCAN and the screened hybrid HSE06 each relaxed all the atoms, at a fixed lattice. The learned potential PET-MAD, which knows no charge, relaxed 48 starts near this site and proposed 15 forms. Rough neutral single points, and then the relaxed states' orbitals, suggested which charges could be stable with the Fermi level between about -0.8 and 5.3 eV on HSE06's scale below. No charge past ±4 was tried, nor past ±2 in a cell that differs from the clean one only by an O atom or an added H. r²SCAN relaxed the likeliest forms, and some that were built by rule, with the charge +2, +1 or 0. In each charge that it held, it also relaxed any new form among the lowest two that another learned potential found from those forms and 32 or more distortions. That search had two rounds, whose starts and forms are counted together, repeats included. The second had more and other distortions, and handed up to twice as many forms to r²SCAN. HSE06 relaxed the lowest of them and further starts, with the charge +2, +1 or 0. Each charge's lowest state was then solved again, in every functional, with a free spin and a search for lower electronic states. A charge counts only if it stays at the defect. Its periodic images are removed by this study's own solution of Komsa and Pasquarello's model, with a Gaussian charge and a fitted dipole between layers of calculated permittivity, lined up at the far atoms. As a check, HSE06 relaxed each state again in a cell of twice the area, without that search. A layer's band edges are calculated apart, in the same functional on a k-mesh, and lined up by the potential at its inner atoms. They are the bulk material's, and lack a thin layer's confinement, though a monolayer's are those of the lone sheet. A crystal's have r²SCAN's shift from spin–orbit coupling, which nothing else has, and a glass's lie in the tails of its bands. No energy has vibrations or temperature.", "known_errors": "Against 10 measured levels of dangling bonds at Si and SiC under SiO₂, HSE06 was 0.58 eV off on average (28% of the gap). That failed our check, as it did no better between like cases than predicting no change. On Si its +1/0 levels were on average 0.31 eV too low (28%), and its 0/−1 levels 0.13 eV too high (12%). On SiC those of a C adatom over a second-layer C, which may not be the measured centre, were 2.01 eV too high (62%). On the hollow site, which was tried afterwards, its +1/0 level was 0.43 eV too low (13%), and its 0/−1 level 0.92 eV too high (28%). Against 46 measured levels of main-group defects in bulk crystals, placed in the middle of such stacks' channels, HSE06 gave a value for 43, and was 0.13 eV off on average (7% of the gap). That missed our marks, but beat predicting no change between like cases. Against 24 measured levels of transition metals placed likewise, HSE06 was 0.18 eV off on average (13% of the gap). That passed our check. Against 9 measured levels in insulators, which are less surely assigned, HSE06 gave a value for 7, and was 0.54 eV off on average (8% of the insulator's calculated gap), mostly too low. That missed our marks, but beat predicting no change between like cases. Against 36 measured valence offsets at insulators, HSE06 was 0.73 eV off on average (36% of their size), mostly too low. That missed our marks, but beat predicting no change between like cases. HSE06's isotropic hyperfine couplings were a median of 22% from 9 measured ones. That missed our marks, but beat predicting no change between like cases. This stack's HSE06 barrier for holes from Al₀.₂₅Ga₀.₇₅N into amorphous SiO₂, at its (0001) face, is 2.27 eV (70%) under one laboratory's measurement. A 4×4 k-mesh moved r²SCAN's formation energies of seven defects by up to 0.03 eV (about 1%) in a stack on Si that is 12 Å wide, and a Si vacancy's by 0.18 eV (about 5%) in one of 11 Å. The search for forms had one round unless the method says two, and it can miss a lower one, above all in a glass. After one round, a harder search put some charge over 0.1 eV lower in r²SCAN in 18 of 70 random defects, by 0.55 eV on average (19% of those formation energies) and up to 1.3. After two, a third round did so in 8 of 50 others, by 0.47 eV on average (23% of those formation energies) and up to 1.0. A state with fewer than two unpaired electrons had our DFT code's light search for lower electronic states, and its standard one lowered none of 180 such states. In 139 defects, VASP's r²SCAN levels on the same structures differed by 0.02 eV on average (0.8% of the first layer's HSE06 gap).", "notes": ["In HSE06's charge +2 and +1 the defect's rebonding has left Si202 short of a bond, about 4 Å away and 4.5 Å into the amorphous SiO₂ from interface 2, the N face, (000-1), of Al₀.₂₅Ga₀.₇₅N under SiO₂. A carrier on such an atom counts as staying at the defect, but the place given and the model of the images don't follow it there. ", "The defect may have further levels in its own layer's wider gap, since a charge whose orbital lies in the bands of Al₀.₂₅Ga₀.₇₅N can't be kept on it here."], "conventions": "Edges, levels and orbitals count from each functional's own valence edge of Al₀.₂₅Ga₀.₇₅N, where that layer comes nearest to the defect. A formation energy has the Fermi level there, and exchanges atoms with O₂ molecules. Atoms keep their numbers in the clean stack. The near atoms' places count from the defect's centre, with z across the layers. Each is at its periodic image nearest that, so a bond may cross the cell's edge. An IAO charge is an atom's charge in our DFT code's intrinsic atomic orbitals. A distortion includes any shift of whole layers against each other, which so small a cell can exaggerate.", "the_site_in_the_clean_stack_in_HSE06": {"atoms": [{"atom": "O222", "bonds_angstrom": ["Si 1.604", "Si 1.607"], "bond_angles_degrees": [145.8], "iao_charge": -0.92}], "distances_between_its_neighbours_angstrom": [3.07]}, "band_edges_eV": {"HSE06": {"Al₀.₂₅Ga₀.₇₅N": {"valence": 0.0, "conduction": 3.72}, "amorphous SiO₂": {"valence": -0.84, "conduction": 6.63}}, "HISS": {"Al₀.₂₅Ga₀.₇₅N": {"valence": 0.0, "conduction": 4.6}, "amorphous SiO₂": {"valence": -1.07, "conduction": 7.47}}, "TASK": {"Al₀.₂₅Ga₀.₇₅N": {"valence": 0.0, "conduction": 3.68}, "amorphous SiO₂": {"valence": -0.68, "conduction": 7.81}}, "r²SCAN": {"Al₀.₂₅Ga₀.₇₅N": {"valence": 0.0, "conduction": 2.9}, "amorphous SiO₂": {"valence": -0.57, "conduction": 5.79}}, "G₀W₀ from HSE06, in the bulk crystal, on HSE06's scale, with no like correction to the defect's levels": {"known_error": "G₀W₀'s edges aren't shown to be better than the hybrids'. It has no vertex terms or vibrations, its gap of Si is 1.41 eV, or 26% over the 1.12 measured at room temperature, and a start from r²SCAN made seven crystals' gaps 6 to 15% narrower.", "Al₀.₂₅Ga₀.₇₅N": {"valence": -0.83, "conduction": 3.65}}}, "lowest held charges as the Fermi level rises through the gap of Al₀.₂₅Ga₀.₇₅N": {"HSE06": ["+2", "0"], "HISS": ["+2", "0"], "TASK": ["+2", "0"], "r²SCAN": ["+2", "0"]}, "charge_transition_levels": [{"charges": "+2/+1", "eV": {"HSE06": 2.29, "HISS": 2.73, "TASK": 1.89, "r²SCAN": 1.61}, "against Al₀.₂₅Ga₀.₇₅N": {"in the gap": ["HSE06", "HISS", "TASK", "r²SCAN"]}, "in_HSE06": {"both_charges_can_be_the_lowest": false, "from the edges of Al₀.₂₅Ga₀.₇₅N, eV": {"over_valence": 2.29, "under_conduction": 1.43}, "from the edges of amorphous SiO₂, eV": {"over_valence": 3.13, "under_conduction": 4.34}, "at the fixed atoms of charge +1": {"vertical_level_eV": 0.32, "relaxation_energy_eV": 1.97}, "eV in a cell of twice the area": 2.32}}, {"charges": "+2/0", "eV": {"HSE06": 1.49, "HISS": 1.89, "TASK": 1.28, "r²SCAN": 0.91}, "against Al₀.₂₅Ga₀.₇₅N": {"in the gap": ["HSE06", "HISS", "TASK", "r²SCAN"]}, "in_HSE06": {"both_charges_can_be_the_lowest": true, "mass_weighted_distortion_angstrom_root_u": 13.5, "note": "The two charges differ in their bonds, so the distortion and any relaxation energy include that rebonding, which may have a barrier.", "from the edges of Al₀.₂₅Ga₀.₇₅N, eV": {"over_valence": 1.49, "under_conduction": 2.23}, "from the edges of amorphous SiO₂, eV": {"over_valence": 2.32, "under_conduction": 5.15}, "eV in a cell of twice the area": 1.45}}, {"charges": "+1/0", "eV": {"HSE06": 0.68, "HISS": 1.04, "TASK": 0.66, "r²SCAN": 0.2}, "against Al₀.₂₅Ga₀.₇₅N": {"in the gap": ["HSE06", "HISS", "TASK", "r²SCAN"]}, "in_HSE06": {"both_charges_can_be_the_lowest": false, "mass_weighted_distortion_angstrom_root_u": 12.3, "note": "The two charges differ in their bonds, so the distortion and any relaxation energy include that rebonding, which may have a barrier.", "from the edges of Al₀.₂₅Ga₀.₇₅N, eV": {"over_valence": 0.68, "under_conduction": 3.04}, "from the edges of amorphous SiO₂, eV": {"over_valence": 1.52, "under_conduction": 5.95}, "eV in a cell of twice the area": 0.59}}], "U = E(q+1) + E(q−1) − 2E(q), in eV, by q": {"+1": {"HSE06": -1.61, "HISS": -1.69, "TASK": -1.23, "r²SCAN": -1.42}}, "charge_states": [{"charge": "+2", "formation_energy_eV": {"HSE06": 2.28, "HISS": 1.84, "r²SCAN": 3.62}, "in_HSE06": {"net_spin_moment_mu_B": 0, "atoms": [{"atom": "Si193", "bonds_angstrom": {"O224": 1.608, "O212": 1.61, "O234": 1.622, "O252": 1.661}, "bond_angles_degrees": [100.9, 108.3, 108.5, 110.8, 111.6, 116.1], "iao_charge": 1.83, "iao_charge_in_the_clean_stack": 1.83}, {"atom": "Si187", "bonds_angstrom": {"O240": 1.544, "O217": 1.554, "O221": 1.555}, "bond_angles_degrees": [112.7, 120.4, 126.9], "iao_charge": 1.87, "iao_charge_in_the_clean_stack": 1.82}, {"atom": "Ga142", "bonds_angstrom": {"N135": 1.89, "N121": 1.898, "N126": 1.902}, "bond_angles_degrees": [114.5, 115.3, 118.0], "iao_charge": 1.0, "iao_charge_in_the_clean_stack": 0.99}, {"atom": "O154", "bonds_angstrom": {"Si178": 1.626, "Al144": 1.812}, "bond_angles_degrees": [137.6], "iao_charge": -0.91, "iao_charge_in_the_clean_stack": -0.86}, {"atom": "Si202", "bonds_angstrom": {"O244": 1.55, "O248": 1.556, "O252": 1.579}, "bond_angles_degrees": [118.7, 119.2, 122.1], "iao_charge": 1.94, "iao_charge_in_the_clean_stack": 1.86}, {"atom": "O234", "bonds_angstrom": {"Si193": 1.622, "Si190": 1.639}, "bond_angles_degrees": [127.2], "iao_charge": -0.93, "iao_charge_in_the_clean_stack": -0.93}], "distances_across_the_defect_angstrom": {"Si193–Si187": 4.65}, "new_bonds_angstrom": {"Si193–O234": 1.62}, "broken_bonds_angstrom": {"Ga142–O154": 2.76, "Si202–O234": 2.91}, "largest_move_of_a_host_atom_angstrom": {"within 5 Å": 1.25, "beyond": 0.7}, "localised_orbitals": [{"eV": 4.15, "spin": "both", "filling": 0.0, "share_on_the_near_atoms": 0.64, "largest_shares": {"Si187": 0.29, "O217": 0.1, "O240": 0.07, "O221": 0.07}}, {"eV": 5.08, "spin": "both", "filling": 0.0, "share_on_the_near_atoms": 0.75, "largest_shares": {"Si187": 0.41, "O217": 0.11, "O221": 0.09, "O240": 0.09}}], "included_correction_for_periodic_images_eV": 0.69, "near_atoms_angstrom": {"Si187": [-1.55, -1.32, -0.03], "O217": [-2.18, 0.09, 0.09], "O240": [-1.02, -2.2, 1.13], "O224": [1.74, -0.04, -2.07], "O212": [2.65, -0.62, 0.35], "Si193": [2.67, 0.45, -0.85], "O221": [-1.42, -2.02, -1.41], "O252": [2.16, 1.91, -0.24], "Si194": [-3.11, 0.71, -1.18], "O166": [-0.9, -0.49, 3.38], "Si203": [1.28, -1.27, -3.07], "O211": [-2.62, -0.11, -2.49], "O235": [-0.28, -1.04, -3.49], "Si207": [-1.75, -1.41, -2.93], "O230": [-2.79, 2.26, -1.25], "O167": [1.34, 1.5, 3.24], "Si188": [-0.92, -3.86, 0.91], "Si202": [3.13, 3.02, 0.31], "O234": [4.21, 0.8, -1.22], "O244": [4.38, 2.67, 1.17], "O248": [2.85, 4.51, -0.04], "Si190": [5.48, -0.24, -1.23], "Si178": [3.42, -1.68, -5.4], "O154": [3.27, -1.33, -6.98], "Ga142": [1.33, -0.83, -8.88], "N135": [-0.47, -1.31, -9.21], "N121": [1.76, 0.98, -9.26], "Al144": [4.22, -1.57, -8.51], "N126": [2.6, -2.17, -9.33]}}, "change of HSE06's formation energy in a cell of twice the area, eV": -0.05, "higher_forms_without_the_electronic_search": {"r²SCAN": [{"eV_higher": 0.28, "net_spin_moment_mu_B": 0, "new_bonds_angstrom": {"Si193–O234": 1.74}, "broken_bonds_angstrom": {"Ga142–O154": 2.65}}]}}, {"charge": "+1", "formation_energy_eV": {"HSE06": 4.57, "HISS": 4.57, "r²SCAN": 5.24}, "in_HSE06": {"net_spin_moment_mu_B": 1, "atoms": [{"atom": "Si193", "bonds_angstrom": {"O224": 1.604, "O212": 1.609, "O234": 1.627, "O252": 1.666}, "bond_angles_degrees": [99.8, 107.7, 108.3, 112.3, 112.4, 115.4], "iao_charge": 1.82, "iao_charge_in_the_clean_stack": 1.83}, {"atom": "Si187", "bonds_angstrom": {"O240": 1.611, "O217": 1.62, "O221": 1.639}, "bond_angles_degrees": [100.5, 109.6, 112.7], "iao_charge": 1.37, "iao_charge_in_the_clean_stack": 1.82}, {"atom": "Ga142", "bonds_angstrom": {"N135": 1.903, "N121": 1.904, "N126": 1.909}, "bond_angles_degrees": [112.8, 114.8, 117.7], "iao_charge": 1.0, "iao_charge_in_the_clean_stack": 0.99}, {"atom": "O154", "bonds_angstrom": {"Si178": 1.637, "Al144": 1.826}, "bond_angles_degrees": [133.4], "iao_charge": -0.91, "iao_charge_in_the_clean_stack": -0.86}, {"atom": "Si202", "bonds_angstrom": {"O244": 1.552, "O248": 1.557, "O252": 1.576}, "bond_angles_degrees": [117.9, 118.9, 123.2], "iao_charge": 1.93, "iao_charge_in_the_clean_stack": 1.86}, {"atom": "O234", "bonds_angstrom": {"Si193": 1.627, "Si190": 1.646}, "bond_angles_degrees": [126.3], "iao_charge": -0.93, "iao_charge_in_the_clean_stack": -0.93}], "distances_across_the_defect_angstrom": {"Si193–Si187": 4.06}, "new_bonds_angstrom": {"Si193–O234": 1.63}, "broken_bonds_angstrom": {"Ga142–O154": 2.63, "Si202–O234": 2.87}, "largest_move_of_a_host_atom_angstrom": {"within 5 Å": 1.24, "beyond": 0.66}, "hirshfeld_spins": {"Si187": 0.65}, "hyperfine_couplings_MHz": [{"atom": "Si187", "isotope": "Si-29", "isotropic": -1038.7, "principal_values": [-1154.4, -981.1, -980.7]}, {"atom": "O217", "isotope": "O-17", "isotropic": -76.6, "principal_values": [-99.8, -65.4, -64.4]}, {"atom": "O240", "isotope": "O-17", "isotropic": -61.6, "principal_values": [-82.6, -51.5, -50.8]}, {"atom": "O221", "isotope": "O-17", "isotropic": -45.2, "principal_values": [-68.5, -34.0, -33.1]}], "localised_orbitals": [{"eV": 1.4, "spin": "up", "filling": 1.0, "share_on_the_near_atoms": 0.96, "largest_shares": {"Si187": 0.59, "O217": 0.1, "O221": 0.09}}, {"eV": 4.61, "spin": "down", "filling": 0.0, "share_on_the_near_atoms": 0.47, "largest_shares": {"Si187": 0.26, "Ga142": 0.06, "O217": 0.04, "Si202": 0.04}}, {"eV": 4.72, "spin": "down", "filling": 0.0, "share_on_the_near_atoms": 0.38, "largest_shares": {"Si187": 0.22, "Ga142": 0.1, "O217": 0.03}}], "included_correction_for_periodic_images_eV": 0.16, "near_atoms_angstrom": {"Si187": [-1.02, -1.08, -0.04], "O217": [-2.13, 0.1, 0.07], "O240": [-1.16, -2.18, 1.13], "O212": [2.65, -0.64, 0.36], "O221": [-1.32, -2.0, -1.36], "O224": [1.81, -0.06, -2.11], "Si193": [2.67, 0.42, -0.85], "O252": [2.16, 1.89, -0.26], "Si194": [-3.07, 0.61, -1.15], "O166": [-0.88, -0.5, 3.42], "Si203": [1.29, -1.29, -3.08], "O211": [-2.61, -0.15, -2.51], "Si207": [-1.71, -1.47, -2.84], "O235": [-0.26, -1.08, -3.52], "O167": [1.34, 1.51, 3.26], "O230": [-2.91, 2.19, -1.31], "Si188": [-1.03, -3.77, 0.86], "Si202": [3.15, 3.0, 0.29], "O234": [4.23, 0.78, -1.17], "O244": [4.38, 2.67, 1.17], "O248": [2.86, 4.49, -0.06], "Si190": [5.48, -0.29, -1.22], "Si178": [3.4, -1.68, -5.44], "O154": [3.22, -1.26, -7.02], "Ga142": [1.37, -0.81, -8.82], "N135": [-0.43, -1.3, -9.19], "N121": [1.8, 1.0, -9.23], "Al144": [4.23, -1.54, -8.51], "N126": [2.62, -2.16, -9.33]}}, "change of HSE06's formation energy in a cell of twice the area, eV": -0.03, "higher_forms_without_the_electronic_search": {"HSE06": [{"eV_higher": 0.04, "net_spin_moment_mu_B": 1, "broken_bonds_angstrom": {"Ga142–O154": 2.83}}], "r²SCAN": [{"eV_higher": 0.11, "net_spin_moment_mu_B": 1, "new_bonds_angstrom": {"Si193–O234": 1.78}, "broken_bonds_angstrom": {"Ga142–O154": 2.47}}, {"eV_higher": 0.37, "net_spin_moment_mu_B": 1, "new_bonds_angstrom": {"Si193–O234": 1.63}, "broken_bonds_angstrom": {"Si202–O234": 2.85}}]}}, {"charge": "0", "formation_energy_eV": {"HSE06": 5.25, "HISS": 5.62, "r²SCAN": 5.43}, "in_HSE06": {"net_spin_moment_mu_B": 0, "atoms": [{"atom": "Si193", "bonds_angstrom": {"O212": 1.619, "O252": 1.638, "O224": 1.641, "Si187": 2.423}, "bond_angles_degrees": [100.6, 102.6, 102.9, 109.3, 111.3, 129.6], "iao_charge": 1.38, "iao_charge_in_the_clean_stack": 1.83}, {"atom": "Si187", "bonds_angstrom": {"O217": 1.62, "O240": 1.625, "O221": 1.646, "Si193": 2.423}, "bond_angles_degrees": [97.2, 107.1, 108.0, 112.1, 114.8, 115.8], "iao_charge": 1.38, "iao_charge_in_the_clean_stack": 1.82}, {"atom": "Ga142", "bonds_angstrom": {"N135": 1.901, "N121": 1.902, "N126": 1.909}, "bond_angles_degrees": [113.1, 115.5, 117.8], "iao_charge": 0.99, "iao_charge_in_the_clean_stack": 0.99}, {"atom": "O154", "bonds_angstrom": {"Si178": 1.642, "Al144": 1.809}, "bond_angles_degrees": [135.2], "iao_charge": -0.91, "iao_charge_in_the_clean_stack": -0.86}], "distances_across_the_defect_angstrom": {"Si193–Si187": 2.42}, "new_bonds_angstrom": {"Si187–Si193": 2.42}, "broken_bonds_angstrom": {"Ga142–O154": 2.72}, "largest_move_of_a_host_atom_angstrom": {"within 5 Å": 0.56, "beyond": 0.43}, "localised_orbitals": [{"eV": 0.04, "spin": "both", "filling": 1.0, "share_on_the_near_atoms": 0.48, "largest_shares": {"Si193": 0.12, "Si187": 0.11, "O224": 0.06, "O217": 0.05}}], "included_correction_for_periodic_images_eV": 0.0, "near_atoms_angstrom": {"Si187": [-0.81, -0.95, -0.06], "Si193": [1.39, 0.0, -0.42], "O217": [-2.01, 0.13, 0.07], "O252": [1.91, 1.54, -0.18], "O240": [-0.9, -2.1, 1.09], "O212": [2.33, -0.85, 0.58], "O221": [-1.13, -1.93, -1.34], "O224": [1.64, -0.42, -1.99], "Si194": [-3.02, 0.6, -1.12], "O211": [-2.56, -0.19, -2.48], "O166": [-0.86, -0.48, 3.45], "Si207": [-1.68, -1.52, -2.82], "Si203": [1.25, -1.56, -3.09], "O230": [-2.84, 2.18, -1.34], "O235": [-0.28, -1.31, -3.62], "Si188": [-0.92, -3.71, 0.83], "O167": [1.4, 1.48, 3.34], "Si178": [3.44, -1.68, -5.4], "O154": [3.31, -1.21, -6.97], "Ga142": [1.37, -0.78, -8.82], "N135": [-0.43, -1.28, -9.17], "N121": [1.82, 1.02, -9.22], "Al144": [4.25, -1.52, -8.48], "N126": [2.63, -2.14, -9.3]}}, "change of HSE06's formation energy in a cell of twice the area, eV": -0.12, "higher_forms_without_the_electronic_search": {"r²SCAN": [{"eV_higher": 3.24, "net_spin_moment_mu_B": 0, "new_bonds_angstrom": {"Si193–O234": 1.65}, "broken_bonds_angstrom": {"Si202–O234": 2.74}}]}}], "to_add_to_HSE06's_formation_energies_eV": {"with O from amorphous SiO₂ that is in equilibrium with the element Si": -4.29}, "agreement_of_the_functionals": {"formation_energies_of_one_sign": "3 of 3"}, "run_times": ["r²SCAN relaxation in our DFT code, 18 runs (265 to 266 atoms): 43 to 1,504 s each on 16 vCPUs (AMD EPYC, Intel Xeon, Intel Xeon 6975P-C).", "search of the defect's forms with the learned potential PET-MAD, 2 runs (265 atoms): 342 to 386 s each on 16 vCPUs (AMD EPYC).", "r²SCAN single point with a search for lower states in our DFT code, 4 runs (265 to 266 atoms): 146 to 975 s each on 16 vCPUs (AMD EPYC, Intel Xeon).", "r²SCAN rough single points on the proposed forms in our DFT code, 3 runs (265 atoms): 111 to 317 s each on 16 vCPUs (AMD EPYC, Intel Xeon).", "relaxations with a learned potential, and not DFT, 6 runs (265 atoms): 6 to 17 s each on one shared H100.", "HSE06 relaxation in our DFT code, 4 runs (266 to 531 atoms): 25 to 97 s each on one H100.", "HSE06 single point with a search for lower states in our DFT code (266 atoms): 35 s on one H200.", "HSE06 relaxation in our DFT code, 2 runs (265 atoms): 498 to 510 s each on 16 vCPUs (AMD EPYC 9755, Intel Xeon 6975P-C).", "HSE06 relaxation in our DFT code, 2 runs (265 atoms): 605 to 619 s each on 32 vCPUs (AMD EPYC).", "HSE06 single point with a search for lower states in our DFT code, 5 runs (265 atoms): 721 to 3,531 s each on 32 vCPUs (AMD EPYC, Intel Xeon).", "HISS single point with a search for lower states in our DFT code, 3 runs (265 atoms): 716 to 954 s each on 32 vCPUs (AMD EPYC, Intel Xeon).", "HISS single point with a search for lower states in our DFT code (266 atoms): 73 s on one H100.", "TASK single point with a search for lower states in our DFT code, 4 runs (265 to 266 atoms): 122 to 526 s each on 16 vCPUs (AMD EPYC, Intel Xeon Platinum 8259CL).", "HSE06 relaxation in our DFT code (532 atoms): 41 s on one H200."]}